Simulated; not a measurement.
{"formula": "Sr8Bi5Sb", "space_group": "I-4", "property": "Bader charges", "method": {"name": "r²SCAN+rVV10, with Bader's analysis of the density", "program": "our DFT code", "known_error": "In our tests on over 100 crystals, our DFT code's and VASP's mean charges of an element differed by 0.01 e in the median, and by about 0.3 e at most, in perchlorates, where our DFT code's match a calculation with all the electrons."}, "notes": ["A Bader charge is not an oxidation state: in a salt it's usually smaller, and in an alloy it also counts how the atoms share the space.", "Our own script averages the atoms' charges, and gives any maximum of the density on a bond between two like atoms of a non-metal or metalloid to those atoms.", "Electrons between the atoms, as in an electride, count as an atom's unless the density has a maximum there.", "The values leave out spin–orbit coupling."], "caution": "The crystal's structure or ground state is in some doubt; see the notes after the results.", "values": {"mean_charges_e": {"Sr": 1.36, "Bi": -1.79, "Sb": -1.91}, "mean_basin_volumes_Å3": {"Sr": 22.0, "Bi": 56.2, "Sb": 54.8}}, "structure": {"cell": {"a": 10.072, "c": 10.086}, "sites": [["Sr", "8g", 0.0723, 0.1803, 0.3023], ["Sr", "8g", 0.0728, 0.3248, 0.9511], ["Bi", "2a", 0, 0, 0], ["Bi", "8g", 0.1238, 0.2504, 0.6268], ["Sb", "2c", 0, 0.5, 0.25]], "relaxed_in": "r²SCAN+rVV10", "starting_structure": "a calculated one from the Alexandria database"}, "ground_state": {"method": "r²SCAN+rVV10", "program": "our DFT code", "energy_above_hull_meV_per_atom": 23, "magnetic_order": "none"}, "notes_on_the_results": {"notes": ["The remaining notes are on the crystal's structure and ground state.", "The ground state's Fermi level lies about 0.6 eV below a gap of about 1.5 eV, with 2 holes between them for every 14 atoms.", "Spin–orbit coupling takes the ground state's density of states at the Fermi level from 0.79 to 0.37 per eV per atom. So large a change may come from a sharp peak, and is then unreliable."]}, "run_times": {"this_property": ["Our DFT code, r²SCAN+rVV10 single point with Bader charges (14 atoms, 192 k-points): 23 s on 16 vCPUs (AMD EPYC)."]}}